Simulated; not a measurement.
{"title": "Cu dissolved in Nb₄N₃", "series": ["Cu in conducting nitrides, between the sites", "Cu in conducting nitrides, on a metal's site", "Cu in conducting nitrides, on a non-metal's site", "Guests in Nb₄N₃, between the sites", "Guests in Nb₄N₃, on the N site", "Guests in Nb₄N₃, on the Nb site"], "method": "Plane-wave PAW DFT in our DFT code, in a neutral periodic cell of the ideal crystal, of fixed size, at 0 K, with no zero-point energy or spin–orbit coupling. The learned potential PET-OMat-S 1.0 proposed starting structures, and gives none of the values. r²SCAN relaxed them with quicker settings: a 2×2×2 k-mesh, a smearing of 0.2 eV, coarser grids, larger cores for a host's late metals, and plane waves that fade out around 390 eV. r²SCAN's energies are single points at those structures, on a 6×6×6 mesh (interpolated from a coarser one) with that cutoff at 510 eV and a search for lower electronic and magnetic states, and are extrapolated from a smearing of 0.1 eV to none. PBEsol, RPBE and optB86b-vdW gave single points on the coarse mesh, with spin only where r²SCAN has moments and with those structures stretched to each one's own lattice, and take r²SCAN's correction for the mesh.", "definitions": "A solution energy is that of putting one guest atom in the crystal, and is positive where that costs energy. The guest comes from face-centred cubic Cu. A removed host atom goes to a reservoir at either of two limits. Each is where the host meets that pure element (body-centred cubic Nb; N₂ gas) or, if that comes first, where the other element's vacancies cost nothing. Each method has its own limits, which are named as in r²SCAN. These are outer bounds, which ignore antisites, the host's other compounds and any that the guest would form. A relaxation volume is by how much the defect would swell the crystal at a fixed shape (which the bulk modulus also assumes), from the cell's pressure. The strain energy is roughly what that swelling would take off the solution energy, and hasn't been taken off. A route's highest saddle includes the making of any vacancy, and so is its activation energy in equilibrium, along its easiest direction. Routes and sites that aren't listed aren't compared, and may be lower.", "known_errors": "These solution energies haven't been checked against measurements. Interstitials' barriers in compounds haven't been checked against measurements. In compounds, activation energies were on average 51% off the measured ones, and 9 of 10 were too high. That misses our mark for the values. In tests, a final mesh 1.6 times as dense moved 9 solution energies by 0.03 eV on average (0.9% of their size, and 0.06 eV at most). Cells of twice the size moved 15 solution energies by 0.05 eV on average (1.4% of their size, and 0.19 eV at most). VASP in our DFT code's place moved 9 solution energies by 0.01 eV on average (0.3% of their size, and 0.03 eV at most).", "doubts": ["Some of these results are doubtful; see the notes after them."], "host": {"name": "Nb₄N₃", "structure": "Nb₄N₃ type, which is rock salt with ordered vacancies on a quarter of the nitrogen sites", "space_group": "I4/mmm (139)", "r²SCAN lattice constants, Å": [4.396, 4.396, 8.615], "r²SCAN bulk modulus, GPa": 299, "supercell": "112 sites, at least 12.31 Å from their images", "formation energy, eV per atom": {"r²SCAN": -1.13, "PBEsol": -1.17, "RPBE": -0.84, "optB86b-vdW": -1.16}, "r²SCAN mean Bader charges, e": {"Nb": 1.36, "N": -1.82}, "r²SCAN chemical potentials, in eV from the pure elements'": {"Nb-rich (where N vacancies cost nothing)": {"Nb": -0.1, "N": -2.51}, "N-rich (where Nb vacancies cost nothing)": {"Nb": -1.73, "N": -0.34}}}, "sites": {"on the Nb site": {"solution energy, eV": {"against pure Nb": {"r²SCAN": 2.38, "PBEsol": 2.69, "RPBE": 2.24, "optB86b-vdW": 2.51}, "Nb-rich (where N vacancies cost nothing)": {"r²SCAN": 2.28, "PBEsol": 2.67, "RPBE": 2.16, "optB86b-vdW": 2.49}, "N-rich (where Nb vacancies cost nothing)": {"r²SCAN": 0.65, "PBEsol": 0.63, "RPBE": 0.79, "optB86b-vdW": 0.48}}, "agreement": "r²SCAN, PBEsol, RPBE and optB86b-vdW put its value against pure Nb from 2.24 to 2.69 eV, a spread of 19% of r²SCAN's value.", "in r²SCAN": {"guest's nearest atoms' distances, Å": {"N": [2.31, 2.31, 2.31, 2.31, 2.91], "Nb": [2.68, 2.68, 2.69, 2.69]}, "guest's Bader charge, e": 0.17, "guest's Bader volume, Å³": 11.8, "guest's moment, μB": 0.0, "relaxation volume, Å³": -1.3, "those distances in the perfect crystal, Å": {"N": [2.2, 2.2, 2.2, 2.2, 2.23]}, "guest's distance from the site, Å": 0.6, "largest move of a host atom, Å": 0.07, "strain energy of the fixed cell, eV": 0.0, "atoms around the guest (x y z from it, Å)": "N 0.00 -2.20 0.70; N -2.20 0.00 0.70; N 0.00 2.20 0.70; N 2.20 0.00 0.70; Nb -2.25 0.00 -1.46; Nb 0.00 -2.25 -1.46; Nb 0.00 2.25 -1.46; Nb 2.25 0.00 -1.46; N 0.00 0.00 2.91; Nb -2.16 -2.17 0.76; Nb 2.17 -2.16 0.76; Nb -2.17 2.17 0.76; Nb 2.17 2.17 0.76; N -2.20 -2.20 -1.48; N 2.20 -2.19 -1.48; N -2.20 2.20 -1.48; N 2.20 2.20 -1.48", "each Wyckoff site's energy over the lowest, with the quicker settings, eV": [["4c", 0.38], ["4e", 0.0]]}}, "on the N site": {"solution energy, eV": {"against pure N": {"r²SCAN": 5.79, "PBEsol": 5.92, "RPBE": 5.09, "optB86b-vdW": 5.81}, "Nb-rich (where N vacancies cost nothing)": {"r²SCAN": 3.28, "PBEsol": 3.21, "RPBE": 3.24, "optB86b-vdW": 3.12}, "N-rich (where Nb vacancies cost nothing)": {"r²SCAN": 5.45, "PBEsol": 5.92, "RPBE": 5.07, "optB86b-vdW": 5.81}}, "agreement": "r²SCAN, PBEsol, RPBE and optB86b-vdW put its value against pure N from 5.09 to 5.92 eV, a spread of 14% of r²SCAN's value.", "in r²SCAN": {"guest's nearest atoms' distances, Å": {"Nb": [2.36, 2.36, 2.38, 2.38, 2.38, 2.38]}, "guest's Bader charge, e": -1.2, "guest's Bader volume, Å³": 14.1, "guest's moment, μB": 0.0, "relaxation volume, Å³": 10.3, "those distances in the perfect crystal, Å": {"Nb": [2.2, 2.2, 2.2, 2.2, 2.23, 2.23]}, "guest's distance from the site, Å": 0.0, "largest move of a host atom, Å": 0.18, "strain energy of the fixed cell, eV": 0.07, "atoms around the guest (x y z from it, Å)": "Nb 0.00 0.00 2.36; Nb 0.00 0.00 -2.36; Nb -2.38 0.00 0.00; Nb 0.00 2.38 0.00; Nb 0.00 -2.38 0.00; Nb 2.38 0.00 0.00; N 0.00 2.21 2.19; N 0.00 2.21 -2.19; N -2.21 0.00 2.19; N -2.21 0.00 -2.19; N 2.21 0.00 -2.19; N 2.21 0.00 2.19; N 0.00 -2.21 -2.19; N 0.00 -2.21 2.19", "each Wyckoff site's energy over the lowest, with the quicker settings, eV": [["2a", 0.0], ["4d", 0.56]]}}, "added, as an interstitial": {"solution energy, eV": {"r²SCAN": 2.95, "PBEsol": 2.74, "RPBE": 2.9, "optB86b-vdW": 2.71}, "agreement": "r²SCAN, PBEsol, RPBE and optB86b-vdW put it from 2.71 to 2.95 eV, a spread of 8% of r²SCAN's value.", "in r²SCAN": {"form": "The guest lies off the sites, 2.08 Å from the nearest.", "guest's nearest atoms' distances, Å": {"Nb": [2.32, 2.32, 2.38, 2.38, 2.38, 2.38]}, "guest's Bader charge, e": -1.06, "guest's Bader volume, Å³": 13.5, "guest's moment, μB": 0.0, "relaxation volume, Å³": 11.0, "atoms around the guest (x y z from it, Å)": "Nb 0.00 0.00 2.32; Nb 0.00 -0.01 -2.32; Nb 0.00 2.38 0.00; Nb -2.38 0.00 0.00; Nb 0.00 -2.38 0.00; Nb 2.38 0.00 0.00; N -2.21 0.00 -2.16; N 0.00 2.21 2.15; N 0.00 2.20 -2.16; N 2.21 0.00 2.16; N -2.21 0.00 2.16; N 2.21 0.00 -2.16; N 0.00 -2.21 -2.15; N 0.00 -2.21 2.16; N -2.20 2.20 0.00; N 2.20 2.20 0.00; N -2.20 -2.20 0.00; N 2.20 -2.20 0.00", "strain energy of the fixed cell, eV": 0.08}}}, "compared": {"Nb-rich (where N vacancies cost nothing)": {"lowest of these sites": {"r²SCAN": "Nb site", "PBEsol": "Nb site", "RPBE": "Nb site", "optB86b-vdW": "Nb site"}, "each route's highest saddle over the guest on its lowest site, eV": {"as an interstitial": {"r²SCAN": 4.32, "PBEsol": 3.96, "RPBE": 4.27, "optB86b-vdW": 3.99}, "by Nb vacancies": {"r²SCAN": 4.99, "PBEsol": 5.42, "RPBE": 4.45, "optB86b-vdW": 5.23}}, "lowest of these routes": {"r²SCAN": "as an interstitial", "PBEsol": "as an interstitial", "RPBE": "as an interstitial", "optB86b-vdW": "as an interstitial"}}, "N-rich (where Nb vacancies cost nothing)": {"lowest of these sites": {"r²SCAN": "Nb site", "PBEsol": "Nb site", "RPBE": "Nb site", "optB86b-vdW": "Nb site"}, "each route's highest saddle over the guest on its lowest site, or in a pair with a vacancy where that lies lower, eV": {"as an interstitial": {"r²SCAN": 6.25, "PBEsol": 6.0, "RPBE": 5.87, "optB86b-vdW": 6.16}, "by Nb vacancies": {"r²SCAN": 3.66, "PBEsol": 3.38, "RPBE": 3.31, "optB86b-vdW": 3.38}}, "such a pair's depth under the lowest site, with its vacancy paid for and with no clusters, eV": {"on Nb sites": {"r²SCAN": 0.3, "PBEsol": -0.01, "RPBE": 0.23, "optB86b-vdW": 0.16}}, "lowest of these routes": {"r²SCAN": "by Nb vacancies", "PBEsol": "by Nb vacancies", "RPBE": "by Nb vacancies", "optB86b-vdW": "by Nb vacancies"}}}, "notes_on_the_results": {"doubts": ["The route as an interstitial has doubts, which its own record lists."]}, "run_times": ["r²SCAN relaxation of the perfect supercell, in our DFT code (112 atoms): 61 s on 16 vCPUs (AMD EPYC).", "r²SCAN single points at the full cutoff, on the fine mesh with a search for lower electronic states, and on the coarse mesh, in our DFT code, 6 runs (112 to 113 atoms): 877 to 2,382 s each on 16 vCPUs (AMD EPYC, Intel Xeon).", "single points in PBEsol, RPBE, optB86b-vdW, in our DFT code, 4 runs (112 to 113 atoms): 143 to 456 s each on 8 vCPUs (AMD EPYC).", "relaxations of a reference crystal or molecule in each functional, in our DFT code, 8 runs (1 to 7 atoms): 6 to 106 s each on 8 vCPUs (AMD EPYC).", "a search for single sites' forms with the learned potential PET-OMat-S 1.0, which only proposes structures, 2 runs (112 atoms): 143 to 286 s each on 4 vCPUs (AMD EPYC, Intel Xeon).", "r²SCAN relaxations of one site, in our DFT code, 2 runs (112 atoms): 199 to 217 s each on 8 vCPUs (AMD EPYC).", "a search for forms and paths with the learned potential PET-OMat-S 1.0, which only proposes structures, 2 runs (113 atoms): 2,291 to 2,301 s each on 8 vCPUs (AMD EPYC).", "a stretch of the search for the lowest path, which is many r²SCAN relaxations and elastic bands, in our DFT code, 6 runs (113 atoms): 210 to 3,409 s each on 16 vCPUs (AMD EPYC, Intel Xeon).", "a search for forms and paths with the learned potential PET-MAD-S 1.6, which only proposes structures (113 atoms): 731 s on 8 vCPUs (Intel Xeon).", "single points in HSE06, in our DFT code (113 atoms): 51 s on one H100."]}